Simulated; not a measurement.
{"formula": "Sn2TaSe6", "space_group": "C2/m", "property": "plasma frequency and Fermi velocity", "method": {"name": "r²SCAN+rVV10", "program": "The DFT code and BoltzTraP2 26.3.1", "known_error": "In our tests on 28 metals, its plasma frequencies missed the measured ones by 13% in the median and were mostly too high, most of all in the magnets Fe and FeSn, at 1.7 and 2.6 times the measured."}, "notes": ["BoltzTraP2 interpolated the bands from 770 irreducible k-points. The sums over the Fermi surface are at 300 K, without spin–orbit coupling. The plasma frequency is Drude's, unscreened. All electrons are taken to have one mean free path λ, which isn't calculated. Correlations that make electrons heavier are left out."], "caution": "Some of these results are doubtful; see the notes after them.", "structure": {"cell": {"a": 16.972, "b": 3.697, "c": 7.62, "beta": 102.41}, "sites": [["Sn", "4i", 0.333, 0, 0.6619], ["Ta", "2a", 0, 0, 0], ["Se", "4i", 0.1557, 0, 0.0694], ["Se", "4i", 0.1681, 0, 0.5939], ["Se", "4i", 0.5009, 0, 0.758]], "relaxed_in": "r²SCAN+rVV10", "starting_structure": "a calculated one from the Alexandria database"}, "values": {"plasma_frequency_eV": 2.14, "rms_fermi_velocity_1e5_m_per_s": 4.96, "resistivity_times_mean_free_path_1e-16_ohm_m2": 54.5, "lowest_plasma_frequency_eV": 0.43, "highest_plasma_frequency_eV": 3.34, "resistivity_times_mean_free_path_along_best_axis_1e-16_ohm_m2": 22.3, "resistivity_times_mean_free_path_along_worst_axis_1e-16_ohm_m2": null}, "ground_state": {"method": "r²SCAN+rVV10", "program": "dft", "energy_above_hull_meV_per_atom": 43, "magnetic_order": "none"}, "notes_on_the_results": {"notes": ["The plasma frequency is 3.34 eV along b, 1.55 at 24° from [101] and 0.43 at 18° from [10−1], with a root mean square of 2.14. On their own k-mesh, these sums have 0.18 states per eV and atom at the Fermi level.", "The resistivity times λ is 22.3 × 10⁻¹⁶ Ω m² along b, 107 at 25° from [101] and 1100 at 18° from [10−1], with a harmonic mean of 54.5. A product of over 999 isn't given as a value, since it is only rough, and the k-mesh's noise can make it far too low."]}, "run_times": {"this_property": ["r²SCAN+rVV10 single point with band energies, 5 runs (9 atoms, 225 k-points): from 15 s (bands at 112 k-points) to 32 s (bands at 770 k-points) on 16 vCPUs (AMD EPYC), summing to 1.8 min.", "BoltzTraP2, band interpolation and Boltzmann transport, 3 runs (9 atoms, 2 bands): from 3 s (112 irreducible k-points) to 4 s (770 irreducible k-points) on 4 vCPUs (AMD EPYC), summing to 10 s.", "Together these used 30 vCPU-minutes."]}}